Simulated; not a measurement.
{"formula": "La2RhSn2", "space_group": "C2/m", "property": "plasma frequency and Fermi velocity", "method": {"name": "r²SCAN", "program": "The DFT code and BoltzTraP2 26.3.1", "known_error": "In our tests on 28 metals, its plasma frequencies missed the measured ones by 13% in the median and were mostly too high, most of all in the magnets Fe and FeSn, at 1.7 and 2.6 times the measured."}, "notes": ["BoltzTraP2 interpolated the bands from 257 irreducible k-points. The sums over the Fermi surface are at 300 K, without spin–orbit coupling. The plasma frequency is Drude's, unscreened. All electrons are taken to have one mean free path λ, which isn't calculated. Correlations that make electrons heavier are left out."], "structure": {"cell": {"a": 12.022, "b": 4.274, "c": 12.526, "beta": 118.37}, "sites": [["La", "4i", 0.0727, 0, 0.3556], ["La", "4i", 0.2029, 0, 0.1174], ["Rh", "4i", 0.2764, 0, 0.7065], ["Sn", "4i", 0.3723, 0, 0.4084], ["Sn", "4i", 0.4825, 0, 0.1116]], "relaxed_in": "r²SCAN", "starting_structure": "a calculated one from the Alexandria database"}, "values": {"plasma_frequency_eV": 2.32, "rms_fermi_velocity_1e5_m_per_s": 3.65, "resistivity_times_mean_free_path_1e-16_ohm_m2": 35.9, "lowest_plasma_frequency_eV": 1.46, "highest_plasma_frequency_eV": 3.26, "resistivity_times_mean_free_path_along_best_axis_1e-16_ohm_m2": 19.6, "resistivity_times_mean_free_path_along_worst_axis_1e-16_ohm_m2": 76.9}, "ground_state": {"method": "r²SCAN", "program": "dft", "energy_above_hull_meV_per_atom": 46, "magnetic_order": "none"}, "notes_on_the_results": {"notes": ["The plasma frequency is 3.26 eV along b, 1.84 at 20° from the normal to the ab plane and 1.46 at 20° from a, with a root mean square of 2.32. On their own k-mesh, these sums have 0.44 states per eV and atom at the Fermi level.", "The resistivity times λ is 19.6 × 10⁻¹⁶ Ω m² along b, 50.9 at 6° from [101] and 76.9 at 8° from [10−1], with a harmonic mean of 35.9."]}, "run_times": {"this_property": ["r²SCAN single point with band energies, 3 runs (10 atoms, 200 k-points): from 17 s (bands at 82 k-points) to 40 s (bands at 320 k-points) on 16 vCPUs (AMD EPYC), summing to 85 s.", "BoltzTraP2, band interpolation and Boltzmann transport, 2 runs (10 atoms, 7 bands): 3 s (82 irreducible k-points) and 3 s (257 irreducible k-points) on 4 vCPUs (AMD EPYC).", "Together these used 23 vCPU-minutes."]}}